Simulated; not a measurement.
{"formula": "Sb2AsS2", "space_group": "C2/m", "property": "electronic permittivity and Born charges", "method": {"name": "HSE06 perturbation theory, with the ions held, on the structure from r²SCAN+rVV10", "program": "dft", "known_error": "In our tests of HSE06 on 19 crystals without moments, the electronic permittivity was typically 2% from the measured one, and at worst 35% too low."}, "notes": ["The structure's stability wasn't tested in HSE06.", "The values leave out spin–orbit coupling."], "caution": "Some of these results are doubtful; see the notes after them.", "values": {"electronic_permittivity": null, "refractive_index": null, "principal_refractive_indices": null, "birefringence": null, "reflectance_below_the_gap": null, "electronic_polarisability_Å3_per_formula_unit": null, "electronic_permittivity_tensor": null, "born_charges_e": null}, "structure": {"cell": {"a": 10.886, "b": 3.95, "c": 12.747, "beta": 116.44}, "sites": [["Sb", "4i", 0.0499, 0, 0.3301], ["Sb", "4i", 0.1909, 0, 0.1011], ["As", "4i", 0.3949, 0, 0.5117], ["S", "4i", 0.2037, 0, 0.7369], ["S", "4i", 0.3996, 0, 0.0747]], "relaxed_in": "r²SCAN+rVV10", "starting_structure": "a measured one from the Crystallography Open Database"}, "ground_state": {"method": "r²SCAN+rVV10", "program": "dft", "energy_above_hull_meV_per_atom": 0, "magnetic_order": "none"}, "notes_on_the_results": {"notes": ["The numbers that follow are only as calculated, and are too unsure to count as results. The response to a field didn't converge with the k-points of our usual mesh, and no finer one was run.", "Electronic permittivity ε∞, with the ions held: 14.55 along b, and from 10.20 to 12.86 in the plane of a and c, with a mean of 12.54. Well below the gap and above the vibrations, the mean gives a refractive index of 3.541, and the birefringence is 0.620. Light that passes straight through the layers has indices of 3.563 and 3.815, which differ by 0.252.", "Born charges in e, as means over directions: Sb1 +2.15 (principal values +1.10, +1.54 and +3.82), Sb2 +5.01 (principal values +2.58, +5.30 and +7.14), As −0.72 (principal values −0.91, −0.84 and −0.40), S1 −3.29 (principal values −4.18, −4.07 and −1.61), S2 −3.15 (principal values −3.77, −3.65 and −2.04).", "Where the gap without exact exchange is narrow or closed, as it is here, HSE06's electronic permittivity can be far off.", "The remaining notes are on the crystal's structure and ground state.", "In r²SCAN+rVV10, a gap as narrow as this crystal's is often half the real one, or less."]}, "run_times": {"this_property": ["HSE06 single point (10 atoms, 36 k-points): 95 s on 16 vCPUs (AMD EPYC).", "HSE06 DFPT permittivity and Born charges with their ground state (10 atoms, 36 k-points): 13 min on 16 vCPUs (AMD EPYC).", "Together these used 3.8 vCPU-hours."]}}